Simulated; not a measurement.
{"formula": "GdReB4", "space_group": "Pbam", "property": "electric field gradients and quadrupole couplings", "method": {"name": "r²SCAN", "program": "dft", "known_error": "In our tests on 74 crystals, none a known magnet or with a U, 83 quadrupole couplings lay typically 10% from the measured ones, but small ones can be far off, and in four salts with nearly degenerate d orbitals Fe's Mössbauer splittings were mostly 1.6 to 3 times too large."}, "notes": ["The gradients are for atoms at rest. Vzz is the tensor's principal value of largest size. A coupling is the size of eQVzz/h, for the isotope's tabulated quadrupole moment Q (Stone, IAEA, INDC(NDS)-0833, 2021). A site's number counts its element's sites in the structure's order. The gradients are calculated with harder PAW data than usual, which can change the gradients at elements other than Re by about a tenth.", "Spin–orbit coupling is left out, which can move the gradients at and beside Gd and Re. In our tests it moved some heavy elements' by next to nothing, and Bi's in Bi₂Se₃ by over half.", "The gradient at Gd is less sure than the known error says: in our tests on three metals, Gd's was 0.4 to 1.6 times the measured one.", "The gradients are those of the magnetic state, whose order, uneven filling of the orbitals or slight distortion can give a site a gradient or an asymmetry that the structure's symmetry forbids. Where it makes a site's atoms differ, the largest is given. An NQR line leaves out the hyperfine field of that order, which would split it.", "The remaining notes are on the crystal's structure and ground state.", "r²SCAN can choose the wrong magnetic order in a metal."], "caution": "Some of these results are doubtful; see the notes after them.", "values": {"sites": {"Gd": {"Vzz_1e21_V_per_m2": -6.79, "asymmetry": 0.82, "isotope": "155Gd", "quadrupole_coupling_size_MHz": 209, "highest_NQR_line_MHz": 115}, "Re": {"Vzz_1e21_V_per_m2": 8.89, "asymmetry": 0.38, "Vzz_axis": "at 88° to its shortest bond (to B)", "isotope": "187Re", "quadrupole_coupling_size_MHz": 417, "highest_NQR_line_MHz": 122}, "B1": {"Vzz_1e21_V_per_m2": -0.67, "asymmetry": 0.58, "isotope": "11B", "quadrupole_coupling_size_MHz": 0.656, "highest_NQR_line_MHz": 0.346}, "B2": {"Vzz_1e21_V_per_m2": 0.74, "asymmetry": 0.41, "isotope": "11B", "quadrupole_coupling_size_MHz": 0.725, "highest_NQR_line_MHz": 0.372}, "B3": {"Vzz_1e21_V_per_m2": -0.73, "asymmetry": 0.88, "isotope": "11B", "quadrupole_coupling_size_MHz": 0.712, "highest_NQR_line_MHz": 0.399}, "B4": {"Vzz_1e21_V_per_m2": -0.53, "asymmetry": 0.94, "isotope": "11B", "quadrupole_coupling_size_MHz": 0.518, "highest_NQR_line_MHz": 0.295}}}, "structure": {"cell": {"a": 5.99, "b": 11.589, "c": 3.626}, "sites": [["Gd", "4g", 0.1254, 0.1505, 0], ["Re", "4g", 0.1312, 0.4135, 0], ["B", "4h", 0.0235, 0.6912, 0.5], ["B", "4h", 0.1133, 0.5468, 0.5], ["B", "4h", 0.1381, 0.9683, 0.5], ["B", "4h", 0.2149, 0.8159, 0.5]], "relaxed_in": "r²SCAN", "starting_structure": "a calculated one from the Materials Project"}, "ground_state": {"method": "r²SCAN", "program": "dft", "energy_above_hull_meV_per_atom": 0, "magnetic_order": "antiferromagnetic", "kind_of_order_is_decided_in_this_method": false}, "notes_on_the_results": {"notes": ["By Löwdin's projections, Re's d orbitals hold 5.76 electrons, and dxy + dx²−y² − (dxz + dyz)/2 − dz² is −0.10, with z along the axis of Vzz. These counts move charge from anions to cations, so they compare only between sites with like neighbours, and to about 0.03 electron. A positive imbalance makes Vzz more positive, but uneven p orbitals, which aren't counted, often outweigh it.", "At Gd, B1, B2, B3 and B4, a coarser mesh of k-points may change the gradient by up to a quarter, or by 0.04 × 10²¹ V/m² where it is small.", "Where the asymmetry is near 1, Vzz's sign and axis say little.", "The remaining notes are on the crystal's structure and ground state.", "The magnetic order is undecided, since the lowest states are too close to rank with confidence."]}, "run_times": {"this_property": ["r²SCAN single point with electric field gradients, 2 runs (48 atoms, spin-polarised, 800 eV cutoff): 3.0 min (108 k-points) and 9.4 min (180 k-points) on 16 vCPUs (AMD EPYC).", "r²SCAN single point (48 atoms, 180 k-points, spin-polarised): 2.5 min on 16 vCPUs (AMD EPYC).", "Together these used 4.0 vCPU-hours."]}}